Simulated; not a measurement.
{"title": "F• breaking the Si–Si back bond of (*Si)₂SiBr₂, on Si(100)-(2×1), with one Br on each dimer atom (after 1 Br₂)", "sort": "a radical's attack on a back bond", "process": "chemical etching, by neutral molecules or atoms in a vacuum, with no ions, light or solvent", "equation": "(*Si)₂SiBr₂ + F(g) → (*Si)SiBr₂F + *Si•", "notation": "A star marks an atom that is bound to the rest of the solid, a dot a dangling bond, and (g) one molecule or atom in the gas.", "surface": "Si(100)-(2×1), with one Br on each dimer atom. The surface had already been through (*Si)₂(*SiBr)SiBr + Br₂(g) → (*Si)₂SiBr₂ + *SiBr₂. Each earlier step gave the lowest such product that a search found, whatever its barrier. Br81 also leans on Si52, at 2.5 Å, which the site's formula leaves out.", "molecules": ["F, fluorine atom"], "series": [{"series": "A radical breaks one of a surface atom's bonds (the surface: Si(100)-(2×1), with one Br on each dimer atom; the site: 1; the bond: to *Si (a back bond); the atom's end groups: Br₂; the atom's bonds to the solid: 2; the atom that the radical attacks: the reacting one; the earlier steps: 1 × Br₂)", "what_changes": "the etchant", "here": "F"}, {"series": "A radical breaks one of a surface atom's bonds (the etchant: F; the atom's end groups: Br₂; the atom's bonds to the solid: 2; the atom that the radical attacks: the reacting one; the earlier steps: 1 × Br₂; the kind of bond: one to the solid)", "what_changes": "the surface and its site", "here": "Si(100)-(2×1), with one Br on each dimer atom; site 1; (*Si)₂SiBr₂; bond to *Si (a back bond)"}, {"series": "A radical breaks one of a surface atom's bonds (the etchant: F; the surface: Si(100)-(2×1), with one Br on each dimer atom; the site: 1; the atom's end groups at first: Br; the atom that the radical attacks: the reacting one; the kind of bond: one to the solid; the earlier steps' gas: Br₂)", "what_changes": "the number of earlier steps on that atom", "here": "1, (*Si)₂SiBr₂, bond to *Si (a back bond)"}], "method": {"slab": "The slab was cut from the bulk crystal, with 7 atomic layers and an H-capped back. The lowest 2 layers and their H are held. For this record DFT relaxed all but the 32 held atoms of the slab's 82 (Si₅₆H₁₆Br₁₀), in a periodic cell of 10.87 by 10.87 Å at 90° (1.18 nm²) that is 25 Å high.", "dft": "Plane-wave PAW DFT, with a cutoff of 570 eV (around which the plane waves fade out), a 2×2 mesh of k-points shifted from Γ by 0.5 and 0.5 of a step, Gaussian smearing of 0.01 eV and a dipole correction. Each gas is one molecule in a box, at the same cutoff. Structures were converged on r²SCAN+rVV10's own forces, to 0.03 eV/Å unless a doubt says otherwise, by our optimiser, in which a learned potential only chooses the next point. Each energy is then a single point with a search for lower electronic states, magnetic ones included. The values in HSE06-D3(BJ), rev-vdW-DF2 and RPBE are such single points on r²SCAN+rVV10's structures, and not those methods' own minima or saddles. RPBE has no dispersion term, so can put a state that dispersion binds, as it does a large adsorbed molecule, far too high.", "search": "Paths were searched with the potential PET-MAD (PET-MAD-S 1.6, learned from r²SCAN without spin), with D3(BJ) added. From 2 choices of reacting atoms it relaxed 80 poses with the bonds half made, tried to climb from 5 of them to saddles, and drove the bonds from 26 other starts, and found 0 paths. A path, or another reaction altogether, may exist. Beside those counts, a second search from 22 new starts, with another learned potential, offered DFT no further path. Paths that begin after some other reaction were refused. That was so for 2 of the first search's tries, so another reaction may come first. Products with no other broken bond were also sought from every side of the bond. In a further try DFT led the etchant to the bond along 3 open lines, which PET-MAD had helped to choose. On a line, one of the etchant's atoms was held near points 0.2 Å apart while the rest relaxed roughly, and was then let go. Saddles were sought freely from the humps of any line that ended as asked. Of 3 starts, none gave the step's new bonds with no other change, and 3 took the etchant to another atom or bond.", "zero_point_terms": "They are harmonic, from the vibrations of 10 atoms at and around the reacting bonds, with all the others held.", "warnings": "The optimiser's points go through the program's interface for dynamics, which can warn of a trajectory's energy whenever the search jumps to an unrelated structure. A real change of electronic state at a given structure shows against its single point, and is then listed as a doubt."}, "known_errors": ["For five abstractions of H from silanes and germane by H or Br atoms in the gas, whose measured activation energies are 0.03 to 0.22 eV, r²SCAN+rVV10 and HSE06-D3(BJ) gave no barrier, and CCSD(T) on r²SCAN+rVV10's paths was 67% too low, so all missed our mark. The highest step of one atom's removal didn't predict the measured activation energies of eight whole etches of Si and SiO₂, and missed our mark. Three of those, all by halogens or their atoms, had a stage for which no path to a stable product was found, and the other five were off by 0.8 eV on average (about 80%).", "In a random 44 steps with a whole barrier, a harder search from another seed moved that by a mean 0.04 eV (3%), and lowered no highest saddle by over 0.05 eV, but in two it found only a barrier 0.3 or 0.5 eV (5 or 48%) higher. Of eight with a partial or stray path, it lowered one by 1.05 eV (75% of those barriers' mean). Of 11 with no barrier, it gave a saddle in one. ", "Energies are electronic ones, extrapolated to no smearing, with no zero-point, thermal or entropy terms and no spin–orbit coupling. They hold for this slab and coverage, and the slab's size wasn't varied for this case.", "A surface that earlier steps prepared may not be in its lowest form. ", "So the lack of a path doesn't show that this step is hard."], "doubts": ["Semilocal DFT spreads an unpaired electron too widely, which usually lowers a radical's barriers, and can remove them.", "Some of these results are doubtful; see the notes after them."], "reacting_bonds": {"mechanism_searched": "The radical binds to the reacting Si atom, and the bond parts. An attack on the bond's other atom is another step.", "where_the_product's_search_began": "directly", "bonds_to_form": ["Si49–F83"], "bonds_to_break": ["Si49–Si41"]}, "outcome": "No path for this step was found, so the barrier is unknown. The search ended thus: “The search with the potential found no path.” The product is the lowest that a separate search with the potential found, relaxed by DFT. That was the first search's, and a lower one was then found.", "values": [{"quantity": "barrier", "definition": "No path was found.", "eV": null}, {"quantity": "reaction energy", "definition": "The energy of the surface after the step less that of the reactants apart. It's negative where the step releases energy.", "eV": {"r²SCAN+rVV10": -3.9, "HSE06-D3(BJ)": -3.64, "rev-vdW-DF2": -3.94, "RPBE": -3.32}, "agreement": "The slab's 3 methods with dispersion agree on the sign, and span 0.30 eV, or 8% of r²SCAN+rVV10's value. RPBE, without dispersion, has the same sign as r²SCAN+rVV10.", "zero_point_term_to_add_eV": {"r²SCAN+rVV10": 0.07}}, {"quantity": "reaction energy to the lowest product found", "definition": "The same equation's energy, to the lowest product of a separate search over sites and conformers, which a learned potential proposed and DFT relaxed. No path to that product was calculated. This case's series take this value. Its route or site: directly. In it Si41 is bonded to Si37, Si50, Si34 and Br73; Si49 is bonded to F83, Br81, Br73 and Si48; F83 is bonded to Si49. The lowest product also has Si41–Br73 formed, and Si52–Br81 parted, which its energy includes.", "eV": {"r²SCAN+rVV10": -4.76, "HSE06-D3(BJ)": -4.4, "rev-vdW-DF2": -4.73, "RPBE": -4.25}, "agreement": "The slab's 3 methods with dispersion agree on the sign, and span 0.36 eV, or 8% of r²SCAN+rVV10's value. RPBE, without dispersion, has the same sign as r²SCAN+rVV10."}], "notes": ["HSE06-D3(BJ)'s values are less sure, since the program warned of the surface after the step (dispersion reference change)."], "states": {"about": "All of these are r²SCAN+rVV10's, unless a key names another method. An atom's number is its place in the cell, and a bonded neighbour is any atom within about 1.3 times the sum of the covalent radii, which at a saddle can be a mere contact. Energies count from the surface before the step, with any arriving gas far away. Bader's charges are left out where their basins were doubtful, and on a slab with covalent bonds between like atoms, where their signs can mislead. Löwdin's are on another scale, and are too positive by the electrons that their orbitals miss, as their mean shows. Atoms' moments are Hirshfeld's. A slab's gap and edges are those of the whole thin slab at its k-points, surface states and underside included, so they aren't the material's own. Those points omit Γ, so they can overstate even the slab's gap, and serve only to compare states. The dipole is the whole cell's, and is positive where its positive end is on top.", "in_order": [{"state": "the surface before the step", "is": "a minimum", "lengths_Å": {"Si49–Si41": 2.33}, "bonded_neighbours_Å": {"Si41": "Si49 2.33, Si37 2.33, Si50 2.35, Si34 2.38", "Si49": "Br73 2.19, Br81 2.31, Si48 2.31, Si41 2.33"}, "loewdin_charges_e": {"Si41": -0.01, "Si49": 0.47, "mean of all atoms": 0.04}, "gap_eV": {"r²SCAN+rVV10": 1.41, "HSE06-D3(BJ)": 1.85}, "band_edges_from_the_vacuum_eV": {"r²SCAN+rVV10": {"highest_filled": -5.82, "lowest_empty": -4.42}, "HSE06-D3(BJ)": {"highest_filled": -6.13, "lowest_empty": -4.28}}, "dipole_e_Å": -0.47}, {"state": "the arriving gas", "is": "an atom of F", "bonded_neighbours_Å": {"F83": "none"}, "loewdin_charges_e": {"F83": 0.0, "mean of all atoms": 0.0}, "moments_muB": {"molecule": 1.0, "F83": 1.0}}, {"state": "the surface after the step", "is": "a minimum", "energy_eV": -3.9, "lengths_Å": {"Si49–F83": 1.62, "Si49–Si41": 3.4}, "bonded_neighbours_Å": {"Si41": "Si37 2.32, Si50 2.32, Si34 2.32", "Si49": "F83 1.62, Br73 2.19, Br81 2.20, Si48 2.34", "F83": "Si49 1.62"}, "loewdin_charges_e": {"Si41": 0.0, "Si49": 0.97, "F83": -0.46, "mean of all atoms": 0.04}, "moments_muB": {"cell": -1.0, "Si41": -0.46}, "gap_eV": {"r²SCAN+rVV10": 0.8, "HSE06-D3(BJ)": 1.12}, "band_edges_from_the_vacuum_eV": {"r²SCAN+rVV10": {"highest_filled": -5.16, "lowest_empty": -4.37}, "HSE06-D3(BJ)": {"highest_filled": -5.36, "lowest_empty": -4.24}}, "dipole_e_Å": -0.39, "other_bonds_since_the_reactants": "Si52–Br81 parted"}]}, "structures": {"about": "Positions in Å of the reacting groups and the atoms that hold them, with the vacuum along +z. The minima and saddles are r²SCAN+rVV10's. The slab is periodic in its plane, so two bonded atoms may be printed a cell apart.", "the surface before the step": "Si34 2.71 8.18 12.48; Si37 5.48 5.32 12.32; Si41 4.19 6.73 13.65; Si48 1.32 4.00 13.54; Si49 2.75 5.31 14.80; Si50 5.94 7.61 14.96; Br73 1.68 6.54 16.26; Br81 3.67 3.88 16.37", "the surface after the step": "Si34 2.72 8.23 12.43; Si37 5.47 5.32 12.34; Si41 4.27 6.90 13.53; Si48 1.30 3.99 13.67; Si49 2.49 4.79 15.52; Si50 5.95 7.66 14.93; Br73 2.35 6.90 16.08; Br81 2.25 3.68 17.41; F83 4.05 4.58 15.15"}, "notes_on_the_results": {"doubts": ["The layer is crowded, with a Br of the reacting atom 3.02 Å from another atom's, and the energies include that strain or its relief.", "By the surface after the step, Si52–Br81 parted too. The equation doesn't show that, and the energies include it.", "Before the step Br81 bridges the reacting atom and another, which the site's formula doesn't show."]}, "run_times": ["search for the lowest product with the learned potential PET-MAD and D3(BJ), 3 runs (82 to 83 atoms): 234 to 307 s each on 16 vCPUs (AMD EPYC).", "r²SCAN+rVV10 relaxation, with the learned potential PET-MAD choosing the steps, 10 runs (80 to 83 atoms): 28 to 540 s each on 16 vCPUs (AMD EPYC, Intel Xeon).", "r²SCAN+rVV10 single point, with a search for lower electronic states, 10 runs (80 to 83 atoms): 43 to 273 s each on 16 vCPUs (AMD EPYC, Intel Xeon).", "r²SCAN+rVV10 relaxation of a molecule in the DFT code, with the learned potential PET-MAD choosing the steps, 2 runs (1 to 2 atoms): 9 to 19 s each on 8 vCPUs (AMD EPYC).", "r²SCAN+rVV10 single point of a molecule in the DFT code, with a search for lower electronic states, 2 runs (1 to 2 atoms): 12 to 22 s each on 8 vCPUs (AMD EPYC).", "relaxations with the learned potential PET-MAD and D3(BJ) (82 atoms): 117 s on 8 vCPUs (Intel Xeon).", "search for the step's paths with the learned potential PET-MAD and D3(BJ), 2 runs (83 atoms): 1,996 to 2,556 s each on 16 vCPUs (AMD EPYC, Intel Xeon).", "starts for a second search with the learned potential PET-MAD and D3(BJ), 2 runs (83 atoms): 84 to 260 s each on 8 vCPUs (AMD EPYC).", "searches for saddles and their ends with a learned potential, and not DFT, 2 runs (83 atoms): 34 to 102 s each on one shared H100.", "rev-vdW-DF2 single point of a molecule in the DFT code, with a search for lower electronic states (1 atoms): 17 s on 8 vCPUs (AMD EPYC).", "RPBE single point of a molecule in the DFT code, with a search for lower electronic states (1 atoms): 8 s on 8 vCPUs (AMD EPYC).", "HSE06-D3(BJ) single point of a molecule in the DFT code, with a search for lower electronic states (1 atoms): 10 s on 8 vCPUs (AMD EPYC).", "rev-vdW-DF2 single point, with a search for lower electronic states, 4 runs (82 to 83 atoms): 107 to 207 s each on 16 vCPUs (Intel Xeon).", "RPBE single point, with a search for lower electronic states, 4 runs (82 to 83 atoms): 37 to 155 s each on 16 vCPUs (AMD EPYC, Intel Xeon).", "HSE06-D3(BJ) single point, with a search for lower electronic states, 4 runs (82 to 83 atoms): 15 to 23 s each on one H100.", "r²SCAN+rVV10 force constants by finite differences in the DFT code, 4 runs (82 to 83 atoms): 501 to 2,096 s each on 16 vCPUs (AMD EPYC 9755, Intel Xeon 6975P-C).", "r²SCAN+rVV10 force constants by finite differences in the DFT code (1 atoms): 24 s on 8 vCPUs (AMD EPYC).", "search for open lines to the bond with the learned potential PET-MAD and D3(BJ) (83 atoms): 484 s on 16 vCPUs (AMD EPYC).", "r²SCAN+rVV10 search for a direct attack in the DFT code, with the learned potential PET-MAD choosing the steps, 3 runs (83 atoms): 1,477 to 2,516 s each on 16 vCPUs (Intel Xeon).", "search for an intact product with the learned potential PET-MAD and D3(BJ) (83 atoms): 269 s on 16 vCPUs (Intel Xeon)."]}